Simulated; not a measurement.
{"step": "MoCl5* + SiH3* → MoCl4* + SiH3Cl*", "face": "Mo(110)", "about": "Part of a network of reactions for the thermal atomic layer deposition of Mo on itself. The slab was cut from the crystal at rev-vdW-DF2's lattice (a = 3.149 Å), and is 6.7 Å thick, with its lowest 50% of atoms held. In rev-vdW-DF2's tests of this slab with Cl, CO and an adatom, a finer k-mesh than the energies' moved an energy of adsorption by up to 0.03 eV (1.5%), a wider cell (where the site was the same) by 0.02 eV (0.8%), and more held layers by 0.02 eV (0.9%), where the percentages are of those energies' mean size. ", "method": "Plane-wave PAW DFT in our DFT code. rev-vdW-DF2 made the structures and vibrations, from starts that learned potentials proposed, and r²SCAN+rVV10, optB88-vdW and RPBE are single points on those structures. optB88-vdW is close kin to rev-vdW-DF2, so their agreement shows little, and RPBE has no dispersion, so it binds large fragments too weakly. A star marks what is adsorbed. Each fragment is alone in its cell on a clean face, where a film that grows is crowded and rough. Energies are electronic, with no zero-point energy unless they say so. The slab is Mo64, with its lowest 32 atoms held, in a cell of 1.12 nm² by 25 Å, with a dipole correction. Its k-mesh is 2×2 shifted for structures and 3×3 for energies, which are extrapolated from a Gaussian smearing of 0.2 eV. Each energy had a search for lower electronic states. rev-vdW-DF2's also tested for a magnet, and the other methods have spin only where it found one. Wavenumbers are with the slab held still, so by the reduced mass the stretch of a bond to one of its atoms is too low, by up to about half where that atom is much the lighter. Reactants and products are each at their lowest found, and apart, from runs that aren't among those timed here. For a metal complex that any cycle doses, a whole silane, H2, O2, O3 and N2O, that is only among the forms in which it lands from the gas. Atoms count as bonded within 1.22 times the sum of their covalent radii plus 0.1 Å, and hollows of different stacking aren't told apart.", "search": "The learned potential PET-MAD began 36 scans and 80 guesses with the bonds half made, and refined the lowest. Another learned potential climbed from 32 copies of the lowest tops. DFT tried 1 of the lowest paths, and a lower one may exist. Moves between sites and conformers are taken to be faster than the step. One calculator jumped between all these structures, which is the likely cause of any warning on its trajectory's energy.", "known_errors": ["Against 15 barriers of small molecules on Ru, Rh, Ir and NiAl, derived from measurements (three are those of functionals that match molecular beams, one of them RPBE), the mean absolute error was 0.41 eV (46% of the mean size) in rev-vdW-DF2, 0.50 (55%) in r²SCAN+rVV10, 0.35 (39%) in optB88-vdW and 0.16 (18%) in RPBE. On average rev-vdW-DF2 put the 7 from the gas 0.56 eV (77%) too low, the 5 splittings on the surface 0.29 eV (31%) too low and the 3 recombinations 0.28 eV (22%) too high. In rev-vdW-DF2, 29 differences between them of over 0.2 eV (0.87 on average) were 58% off, and 86% had the right sign. So rev-vdW-DF2 missed our pass mark (0.2 eV and 25%, with differences under 50% off and 85% right in sign). RPBE met it. Trends between faces are barely tested. No measured case had a halogen, a precursor or a large ligand, or was on Mo or a silicide.", "In all 26 whole reactions that were checked against tabulated enthalpies (of metal halides, carbonyls and RuO₄), all four methods put the way from the gaseous precursor to the film too far uphill, by a mean 1.6 to 1.9 eV a molecule (47% to 57% of the mean size). Their spread doesn't show this error, and how it's shared among the steps is unknown.", "A random 162 steps were searched again on PET-MAD alone, about three times as hard and from another seed. In rev-vdW-DF2 its top was over 0.1 eV lower (about 14% of a typical barrier) in 24, and that much higher in 11. Only 10 of the lower ones were converged saddles that lead to the products, and those were at most 0.5 eV lower.", "As a test of the program alone, VASP made r²SCAN+rVV10 single points on the same structures for 1099 steps of smaller fragments without spin. Its barriers differed from our DFT code's by a mean 0.004 eV (0.6% of their mean size), and by at most 0.03."], "outcome": "On the lowest proposed path DFT couldn't converge this step's saddle, so the barrier is only an estimate, which may be too high or too low. The top is no stationary point: DFT relaxed it with its reacting coordinates held where PET-MAD's path was highest, and with springs on any other bond within the adsorbate that was about to part. ", "reaction_energy_eV": {"rev-vdW-DF2": -0.37, "r²SCAN+rVV10": -0.29, "optB88-vdW": -0.41, "RPBE": -0.6, "range": "0.31 eV, 74% of their mean size (0.12 eV without RPBE)", "signs": "agree"}, "in_rev-vdW-DF2": {"apart": {"MoCl5*": "Mo to 4 Mo; Cl to 3 Mo (×4)", "SiH3*": "Si to 3 Mo; H to 1 Mo (×2)", "MoCl4*": "Mo to 4 Mo; Cl to 1 Mo (×2); Cl to 3 Mo (×2)", "SiH3Cl*": "Si to 3 Mo; H to 1 Mo (×3)"}, "at_the_top": {"bonds_to_the_slab_Å": {"Mo1–Mo(s)": [2.5, 2.69, 2.79, 3.16], "Cl2–Mo(s)": [2.59, 2.66, 2.81], "Cl4–Mo(s)": [2.55, 2.61], "Cl5–Mo(s)": [2.47], "Cl6–Mo(s)": [2.6, 2.68, 2.81], "Si7–Mo(s)": [2.53, 2.61, 2.63], "H8–Mo(s)": [1.8], "H10–Mo(s)": [1.9]}, "own_bonds_Å": {"Mo1–Cl2": 2.45, "Mo1–Cl3": 2.33, "Mo1–Cl4": 2.56, "Mo1–Cl6": 2.52, "Cl5–Si7": 2.34, "Si7–H8": 1.77, "Si7–H9": 1.49, "Si7–H10": 1.66}, "bader_charge_e": -2.19, "bader_charges_e": {"Mo1": 0.84, "Cl2": -0.59, "Cl3": -0.54, "Cl4": -0.57, "Cl5": -0.63, "Cl6": -0.57, "Si7": 1.49}, "work_function_eV": {"clean": 4.84, "with_it": 5.04}, "d_band_centre_of_the_bonded_atoms_when_clean_eV": -0.21, "largest_move_of_a_slab_atom_Å": 0.15, "wavenumbers_cm-1": "89i 37 62 70 76 91 100 117 140 163 167 178 195 203 205 223 243 257 258 296 327 356 506 636 782 937 1209 1362 1603 2151", "structure_Å": "Mo1 0.00 0.00 2.08; Cl2 -0.59 2.38 2.16; Cl3 0.43 -1.28 3.97; Cl4 -2.37 -0.96 2.27; Cl5 2.90 -2.96 2.42; Cl6 2.41 0.74 2.19; Si7 1.37 -4.66 1.96; H8 0.29 -6.05 1.73; H9 1.47 -5.04 3.40; H10 0.05 -3.64 1.96; Mo(s) 1.70 -0.99 0.10; Mo(s) 0.93 1.59 0.13; Mo(s) -0.98 -1.10 0.06; Mo(s) -1.84 1.56 0.04; Mo(s) -0.05 4.14 0.04; Mo(s) -3.70 -0.98 0.09; Mo(s) 2.75 -3.58 0.03; Mo(s) 3.63 1.54 0.04; Mo(s) 0.81 -6.18 0.01; Mo(s) -0.09 -3.58 0.06"}}, "notes": ["Past the top further bonds part, to give MoCl2* + SiH2Cl* + 2 Cl* + H*, so the path doesn't end at the equation's products, and any backward rate follows only from detailed balance."], "run_times": ["a search for a fragment's poses with the learned potential PET-MAD (70 atoms): 334 s on 16 vCPUs (AMD EPYC).", "a search for a step's saddles with the learned potential PET-MAD (74 atoms): 1,787 s on 16 vCPUs (AMD EPYC).", "rev-vdW-DF2 search for a saddle and its ends in our DFT code, with the learned potential PET-MAD choosing the steps (74 atoms): 5,338 s on 16 vCPUs (AMD EPYC).", "rev-vdW-DF2 relaxation of a slab in our DFT code (64 atoms): 29 s on 16 vCPUs (AMD EPYC).", "rev-vdW-DF2 single point on a slab in our DFT code, with a search for lower electronic states, 3 runs (64 to 74 atoms): 20 to 491 s each on 16 vCPUs (AMD EPYC).", "r²SCAN+rVV10 single point on a slab in our DFT code, with a search for lower electronic states, 2 runs (64 to 74 atoms): 166 to 197 s each on 16 vCPUs (AMD EPYC).", "optB88-vdW single point on a slab in our DFT code, with a search for lower electronic states, 2 runs (64 to 74 atoms): 41 to 71 s each on 16 vCPUs (AMD EPYC).", "RPBE single point on a slab in our DFT code, with a search for lower electronic states, 2 runs (64 to 74 atoms): 45 to 67 s each on 16 vCPUs (AMD EPYC).", "searches for saddles and their ends with a learned potential, and not DFT (74 atoms): 30 s on one shared H100.", "rev-vdW-DF2 force constants of an adsorbate by finite differences in our DFT code, 2 runs (74 atoms): 485 to 588 s each on 16 vCPUs (AMD EPYC)."]}